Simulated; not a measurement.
{"formula": "TiNiC", "space_group": "P-62m", "property": "band gap", "method": {"name": "HSE06, without phonons or spin–orbit coupling", "program": "dft", "known_error": "In our tests HSE06 closed several narrow gaps, of up to 0.3 eV, and an optical one of 0.75 eV. A zero can also be false where the real crystal has a lower symmetry."}, "structure": {"cell": {"a": 5.629, "c": 3.157}, "sites": [["Ti", "3f", 0.4048, 0, 0], ["Ni", "3g", 0.743, 0, 0.5], ["C", "1a", 0, 0, 0], ["C", "2d", "1/3", "2/3", 0.5]], "relaxed_in": "r²SCAN", "starting_structure": "a guess, made by putting other elements into a known structure and scaling its cell"}, "values": {"band_gap_eV": 0.0}, "ground_state": {"method": "r²SCAN", "program": "dft", "energy_above_hull_meV_per_atom": 233, "band_gap_eV": 0.0, "magnetic_order": "none"}, "notes_on_the_results": {"notes": ["The valence and conduction bands overlap, by at least 0.59 eV."]}, "run_times": {"this_property": ["HSE06 single point with band energies (9 atoms, 225 k-points, bands at 10 k-points): 42 s on 16 vCPUs (AMD EPYC)."]}}